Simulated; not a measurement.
{"formula": "YScMn2Si2C", "space_group": "Cm", "property": "Bader charges", "method": {"name": "r²SCAN, with Bader's analysis of the density", "program": "our DFT code", "known_error": "In our tests on over 100 crystals, our DFT code's and VASP's mean charges of an element differed by 0.01 e in the median, and by about 0.3 e at most, in perchlorates, where our DFT code's match a calculation with all the electrons."}, "notes": ["Sites are numbered by element in the order of the structure's list, and are given only where an element's atoms differ by 0.05 e or more.", "A Bader charge is not an oxidation state: in a salt it's usually smaller, and in an alloy it also counts how the atoms share the space.", "Our own script averages the atoms' charges, and gives any maximum of the density on a bond between two like atoms of a non-metal or metalloid to those atoms.", "Electrons between the atoms, as in an electride, count as an atom's unless the density has a maximum there.", "The remaining notes are on the crystal's structure and ground state.", "r²SCAN can give a metal moments that are too large, or that the real one lacks, and can choose the wrong order."], "values": {"mean_charges_e": {"Y": 1.71, "Sc": 1.64, "Mn": 0.32, "Si": -1.11, "C": -1.75}, "charges_of_unlike_sites_e": {"Si1": -1.08, "Si2": -1.15}, "mean_basin_volumes_Å3": {"Y": 14.4, "Sc": 11.2, "Mn": 12.9, "Si": 21.3, "C": 14.4}}, "structure": {"cell": {"a": 10.676, "b": 3.74, "c": 6.838, "beta": 127.47}, "sites": [["Y", "2a", 0, 0, 0], ["Sc", "2a", 0.1344, 0, 0.5754], ["Mn", "2a", 0.3677, 0, 0.2065], ["Mn", "2a", 0.7721, 0, 0.3793], ["Si", "2a", 0.4288, 0, 0.611], ["Si", "2a", 0.7074, 0, 0.9615], ["C", "2a", 0.574, 0, 0.306]], "relaxed_in": "r²SCAN", "starting_structure": "a calculated one from the Open Quantum Materials Database"}, "ground_state": {"method": "r²SCAN", "program": "our DFT code", "energy_above_hull_meV_per_atom": 17, "magnetic_order": "ferrimagnetic"}, "run_times": {"this_property": ["Our DFT code, r²SCAN single point with Bader charges (7 atoms, 882 k-points, spin-polarised): 64 s on 16 vCPUs (AMD EPYC)."]}}